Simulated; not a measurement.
{"formula": "Na2CaPuF8", "space_group": "I-4m2", "property": "relaxed structure and formation energy", "method": {"name": "r²SCAN+U (U = 1 eV on Pu)", "program": "dft", "known_error": "On 18 oxides and halides of Np and Pu in our tests, each left out of the fit of its elements' energies, it missed measured formation enthalpies by 0.04 eV per atom on average, but, partly against estimated enthalpies, it put some halides 0.05 to 0.27 too low."}, "notes": ["A learned potential took the relaxation's first steps, and DFT finished it. No distortion of lower symmetry was looked for, except any that an order of spins or orbitals brings, so the crystal may be unstable against one.", "The values with spin–orbit coupling rest on a further run, with no atom moved and the spins started along c. All the others leave it out.", "The hull is built from a list of measured and predicted phases of these elements, in the same method. Most of those were relaxed by a learned potential and then loosely by DFT, which in a few left the potential's cell as it was.", "The energies of the metals with a U, and of O₂, F₂ and Cl₂, each have a shift that is fitted to measured formation enthalpies.", "The density takes Pu's mass number as 244.", "A label such as Na1 counts that element's sites, in the structure's order.", "The formation energy is relative to bcc Na, fcc Ca, Pu's fitted energy and F₂'s fitted energy.", "Our list of phases has no other structure of this formula, so none was compared.", "The moments on plutonium are the spins alone, without the orbital moment, which opposes the spin and is usually as large or larger. The real moments on plutonium, and their order, may be quite different, or they may vanish.", "Plutonium has no stable isotope, so this crystal is radioactive.", "The formation energy isn't corrected for spin–orbit coupling.", "In our tests on NpO₂ and PuO₂, the gap in r²SCAN+U was 0.9 to 1.4 eV too narrow (against the measured gaps in McCleskey et al., J. Appl. Phys. 113, 013515, 2013).", "r²SCAN+U can choose the wrong magnetic order, or give one to a crystal that really has none."], "caution": "Some of these results are doubtful; see the notes after them.", "structure": {"cell": {"a": 5.443, "c": 10.847}, "sites": [["Na", "2a", 0, 0, 0], ["Na", "2c", 0, 0.5, 0.25], ["Ca", "2b", 0, 0, 0.5], ["Pu", "2d", 0, 0.5, 0.75], ["F", "16j", 0.2352, 0.2572, 0.6282]], "relaxed_in": "r²SCAN+U (U = 1 eV on Pu)", "before_relaxation": {"source": "a calculated one from the Open Quantum Materials Database", "left_out_as_compressed": true, "compared_with": "the relaxed cell, which is over 3% larger"}}, "values": {"formation_energy_eV_per_atom": -3.736, "energy_above_hull_meV_per_atom": 0, "band_gap_eV": 2.48, "gap_is_direct": false, "least_direct_gap_eV": 2.51, "density_g_per_cm3": 4.98, "volume_Å3_per_atom": 13.39, "magnetic_order": "ferromagnetic", "kind_of_order_is_decided_in_this_method": false, "net_moment_μB_per_formula_unit": 4.0, "band_gap_with_spin_orbit_eV": 2.39, "dimensions_of_bonding": 3, "is_polar": false, "nearest_neighbours_Å": {"Pu–F": 2.26, "Ca–F": 2.35, "Na–F": 2.4}, "neighbours": {"Na1": "8 F at 2.40 Å [NaF₈ cube]", "Na2": "8 F at 2.40 Å [NaF₈ cube]", "Ca": "8 F at 2.35 Å [CaF₈ cube]", "Pu": "8 F at 2.26 Å [PuF₈ cube]", "F": "1 Pu at 2.26 Å, 1 Ca at 2.35 Å and 2 Na at 2.40 Å"}, "shortest_distances_of_other_pairs_Å": {"Na–Na": 3.84, "Na–Ca": 3.84, "Na–Pu": 3.84, "Ca–Pu": 3.84}, "lowest_mixture_of_other_formulas": [{"formula": "Na2PuF6", "space_group": "P-3", "share_of_atoms": 0.75, "formation_energy_eV_per_atom": -3.555, "structure_is_by_analogy": true}, {"formula": "CaF2", "space_group": "Fm-3m", "share_of_atoms": 0.25, "formation_energy_eV_per_atom": -4.259, "structure_is_from": "the Materials Project"}], "energy_above_that_mixture_meV_per_atom": -5}, "notes_on_the_results": {"notes": ["The lowest orders that were compared lie within 1 meV per magnetic atom of each other, so in this method the crystal would order only below about 10 K, if at all, unless other pairs of spins couple more strongly.", "Through its 8 F, each Na shares edges with 4 Na, 4 Ca and 4 Pu. Through its 8 F, Ca shares edges with 8 Na and 4 Pu. Through its 8 F, Pu shares edges with 8 Na and 4 Ca.", "The relaxed crystal is itself among the listed phases, one from Alexandria.", "The magnetic order is undecided, since the lowest states are too close to rank with confidence.", "The gap depends on the order: in r²SCAN+U and on the same k-points, another state, with opposed spins and no net moment, has a gap that is 0.08 eV wider.", "An order of the f orbitals shifts atoms by up to 0.02 Å, which is averaged out in the structure that is given. Before that averaging, Pu has 8 F (2 at 2.25, 4 at 2.26 and 2 at 2.29 Å).", "Occupations of the f shells' natural orbitals, out of 1 for each spin, with U = 1 eV on Pu: Pu, majority 0.99 × 4, 0.15, 0.07 × 2 and minority 0.12, 0.06 × 2, 0.05, 0.04 × 3. These 5f orbitals are found without spin–orbit coupling, which would mix them, so the real states are combinations of them.", "The electrons with a U may settle in several states, and this is the lowest that a search found in this cell. The orbitals with a U have less symmetry than the starting structure, and the atoms were free to follow.", "The band gap is indirect, from Γ to the zone-boundary point k = (0.5, 0, 0.5). Both edges of the gap belong to the majority spin. The least direct gap within one spin lies at Γ. Here k is in the reciprocal axes of the conventional cell."]}, "run_times": {"relaxation_and_ground_state": ["The learned potential PET-OMat, first guess at the structure, which DFT may not use (12 atoms): 11 s on 4 vCPUs (AMD EPYC).", "r²SCAN+U single point, 11 runs (spin-polarised): from 19 s (12 atoms, 32 k-points, light settings) to 2.1 min (24 atoms, 30 k-points, light settings) on 4 vCPUs (Intel Xeon), summing to 11 min.", "r²SCAN+U single point, 4 runs (24 atoms, spin-polarised, light settings): from 24 s (36 k-points) to 52 s (40 k-points) on 16 vCPUs (Intel Xeon), summing to 2.6 min.", "r²SCAN+U search for the lowest filling of the orbitals, 3 runs (12 atoms, 16 k-points, spin-polarised, light settings): 29 s to 2.1 min each on 4 vCPUs (Intel Xeon), summing to 4.7 min.", "r²SCAN+U relaxation (12 atoms, 75 k-points, spin-polarised, 9 steps): 11 min on 4 vCPUs (Intel Xeon).", "r²SCAN+U relaxation, 5 runs (spin-polarised): from 95 s (12 atoms, 245 k-points, 2 steps) to 2.8 min (12 atoms, 60 k-points, 9 steps) on 16 vCPUs (Intel Xeon), summing to 10 min.", "r²SCAN+U single point with band energies, 2 runs (12 atoms, 256 k-points, spin-polarised): 53 s (bands at 18 k-points) and 71 s (bands at 129 k-points) on 16 vCPUs (Intel Xeon).", "r²SCAN+U single point with band energies (12 atoms, 36 k-points, bands at 15 k-points, spin-polarised): 66 s on 4 vCPUs (Intel Xeon).", "r²SCAN+U+SOC single point with band energies (12 atoms, 36 k-points, bands at 15 k-points): 92 s on 16 vCPUs (Intel Xeon).", "Together these used 6.1 vCPU-hours."]}}